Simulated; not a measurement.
{"formula": "Sr2YbAsCl3", "space_group": "P4/mmm", "property": "electric field gradients and quadrupole couplings", "method": {"name": "r²SCAN+rVV10", "program": "dft", "known_error": "In our tests on 74 crystals, 83 quadrupole couplings of various elements lay typically 10% from the measured ones, and within 25% four times in five, though small ones can be far off."}, "notes": ["The gradients are for atoms at rest. Vzz is the tensor's principal value of largest size. A coupling is the size of eQVzz/h, for the isotope's tabulated quadrupole moment Q (Stone, IAEA, INDC(NDS)-0833, 2021). A site's number counts its element's sites in the structure's order.", "Spin–orbit coupling is left out, which can move the gradients at and beside Yb. In our tests it moved some heavy elements' by next to nothing, and Bi's in Bi₂Se₃ by over half.", "The remaining notes are on the crystal's structure and ground state.", "r²SCAN binds trivalent Yb too weakly, by about 0.6 eV for each Yb atom beyond its usual error, and divalent YbCl₂ by 0.4, in our tests against measurement.", "r²SCAN puts ytterbium's filled 4f states too high, so the real gap may be much wider than r²SCAN's.", "With spin–orbit coupling a gap in r²SCAN+rVV10 is usually too narrow, so it needn't be nearer the real one than the gap without."], "caution": "Some of these results are doubtful; see the notes after them.", "structure": {"cell": {"a": 5.981, "c": 5.833}, "sites": [["Sr", "2e", 0, 0.5, 0.5], ["Yb", "1a", 0, 0, 0], ["As", "1b", 0, 0, 0.5], ["Cl", "1d", 0.5, 0.5, 0.5], ["Cl", "2f", 0, 0.5, 0]], "relaxed_in": "r²SCAN+rVV10", "starting_structure": "a calculated one from the Open Quantum Materials Database"}, "values": {"sites": {"Sr": {"Vzz_1e21_V_per_m2": -10.0, "asymmetry": 0.21, "isotope": "87Sr", "quadrupole_coupling_size_MHz": 74.1, "highest_NQR_line_MHz": 12.3}, "Yb": {"Vzz_1e21_V_per_m2": null}, "As": {"Vzz_1e21_V_per_m2": 3.14, "asymmetry": 0.0, "isotope": "75As", "quadrupole_coupling_size_MHz": 23.6, "highest_NQR_line_MHz": 11.8}, "Cl1": {"Vzz_1e21_V_per_m2": -3.78, "asymmetry": 0.0, "Vzz_axis": "along c", "isotope": "35Cl", "quadrupole_coupling_size_MHz": 7.46, "highest_NQR_line_MHz": 3.73}, "Cl2": {"Vzz_1e21_V_per_m2": 4.58, "asymmetry": 0.99, "isotope": "35Cl", "quadrupole_coupling_size_MHz": 9.04, "highest_NQR_line_MHz": 5.21}}}, "ground_state": {"method": "r²SCAN+rVV10", "program": "dft", "energy_above_hull_meV_per_atom": 83, "magnetic_order": "none"}, "notes_on_the_results": {"notes": ["In 10²¹ V/m², Vzz comes out as −28.3 (asymmetry 0.00) at Yb. That isn't given as a value, since the f shell may be partly filled, and this calculation can't be relied on for which of its orbitals are filled.", "By Löwdin's projections, Cl1's p orbital along the axis of Vzz holds 1.87 electrons, and the two across it 1.80 each on average; Cl2's p orbital along the axis of Vzz holds 1.78 electrons, and the two across it 1.83 each on average. These counts move charge from anions to cations, so they compare only between sites with like neighbours, and to about 0.03 electron. In our tests an imbalance of under 0.2 electron followed the gradient poorly.", "Where the asymmetry is near 1, Vzz's sign and axis say little.", "The remaining notes are on the crystal's structure and ground state.", "Spin–orbit coupling takes the ground state's density of states at the Fermi level from 0.00 to 1.53 per eV per atom."]}, "run_times": {"this_property": ["r²SCAN+rVV10 single point with electric field gradients (7 atoms, 200 k-points): 25 s on 4 vCPUs (Intel Xeon).", "r²SCAN+rVV10 single point (7 atoms, 200 k-points): 27 s on 4 vCPUs (Intel Xeon).", "Together these used 3.5 vCPU-minutes."]}}